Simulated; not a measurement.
{"series": "Zr on Al's site in AlN, at each charge, as a scatterer of heat", "what_changes": "the charge", "about": "These values are gathered from the members' own records, and the series may have further members that aren't given here. A pair of members is compared in the methods that have both. The methods disagree on it if two put it in opposite orders, each by more than any stated margin, and it's otherwise too close to tell if one is within that margin. Signs are counted likewise. A percentage is null where the mean size is within the margin. Agreement between methods doesn't show that they're right.", "quantities": [{"quantity": "the thermal resistivity that 1e20 defects per cm³ add at 300 K, in m K/kW", "methods_and_checks": ["Each value is from VASP's force constants in that method, our T-matrix for one defect, and phono3py's Boltzmann equation, with our own sum over the three lowest branches. HSE06 and PBEsol take part of their force constants from r²SCAN, so the three aren't independent. Scattering by free carriers is left out, and for dopants that give them the measured added resistivity is typically four times r²SCAN's. For other impurities r²SCAN's is typically off by a factor of 1.6, either way. Both missed our pass mark of 1.5. Defects nearly always lower the conductivity, so the tally of signs says little here."], "members": [{"member": "a charge of +1", "r²SCAN": 4.42, "HSE06": 4.46, "PBEsol": 4.78}, {"member": "a charge of 0", "note": "It's rough in r²SCAN, for a reason that its own record gives.", "r²SCAN": 7.93}, {"member": "a charge of −1", "r²SCAN": 6.09, "HSE06": 6.12, "PBEsol": 6.68}], "agreement": {"all methods": {"on_each_member's_sign": {"agree": 2, "disagree": 0}, "on_each_pair's_order": {"agree": 1, "disagree": 0}}, "HSE06 against r²SCAN": {"on_each_member's_sign": {"agree": 2, "disagree": 0}, "on_each_pair's_order": {"agree": 1, "disagree": 0}, "mean_difference": 0.035, "mean_absolute_difference_as_percent_of_the_mean_size": 0.7, "mean_absolute_difference_in_changes_between_members_as_percent_of_their_mean_size": 0.6}, "PBEsol against r²SCAN": {"on_each_member's_sign": {"agree": 2, "disagree": 0}, "on_each_pair's_order": {"agree": 1, "disagree": 0}, "mean_difference": 0.475, "mean_absolute_difference_as_percent_of_the_mean_size": 9.0, "mean_absolute_difference_in_changes_between_members_as_percent_of_their_mean_size": 13.8}}}, {"quantity": "the fall in the conductivity, as a mean over directions, at 300 K with 1e20 defects per cm³, in per cent", "methods_and_checks": ["Each value is from VASP's force constants in that method, our T-matrix for one defect, and phono3py's Boltzmann equation, with our own sum over the three lowest branches. HSE06 and PBEsol take part of their force constants from r²SCAN, so the three aren't independent. Scattering by free carriers is left out, and for dopants that give them the measured added resistivity is typically four times r²SCAN's. For other impurities r²SCAN's is typically off by a factor of 1.6, either way. Both missed our pass mark of 1.5. Defects nearly always lower the conductivity, so the tally of signs says little here."], "members": [{"member": "a charge of +1", "r²SCAN": 60.0, "HSE06": 59.9, "PBEsol": 59.6}, {"member": "a charge of 0", "note": "It's rough in r²SCAN, for a reason that its own record gives.", "r²SCAN": 72.9}, {"member": "a charge of −1", "r²SCAN": 67.4, "HSE06": 67.2, "PBEsol": 67.3}], "agreement": {"margin": 1.0, "all methods": {"on_each_member's_sign": {"agree": 2, "disagree": 0}, "on_each_pair's_order": {"agree": 1, "disagree": 0}}, "HSE06 against r²SCAN": {"on_each_member's_sign": {"agree": 2, "disagree": 0}, "on_each_pair's_order": {"agree": 1, "disagree": 0}, "mean_difference": -0.15, "mean_absolute_difference_as_percent_of_the_mean_size": 0.2, "mean_absolute_difference_in_changes_between_members_as_percent_of_their_mean_size": 1.4}, "PBEsol against r²SCAN": {"on_each_member's_sign": {"agree": 2, "disagree": 0}, "on_each_pair's_order": {"agree": 1, "disagree": 0}, "mean_difference": -0.25, "mean_absolute_difference_as_percent_of_the_mean_size": 0.4, "mean_absolute_difference_in_changes_between_members_as_percent_of_their_mean_size": 4.1}}}, {"quantity": "the guest's mean stiffness against being moved alone, as a change in per cent from that of the atom that it replaces", "methods_and_checks": ["Each value is from VASP's force constants in that method, our T-matrix for one defect, and phono3py's Boltzmann equation, with our own sum over the three lowest branches. HSE06 and PBEsol take part of their force constants from r²SCAN, so the three aren't independent. Scattering by free carriers is left out, and for dopants that give them the measured added resistivity is typically four times r²SCAN's. For other impurities r²SCAN's is typically off by a factor of 1.6, either way. Both missed our pass mark of 1.5."], "members": [{"member": "a charge of +1", "r²SCAN": 34.0, "HSE06": 37.0, "PBEsol": 37.0}, {"member": "a charge of 0", "note": "It's rough in r²SCAN, for a reason that its own record gives.", "r²SCAN": -19.0}, {"member": "a charge of −1", "r²SCAN": -3.0, "HSE06": -4.0, "PBEsol": -1.0}], "agreement": {"margin": 2.0, "all methods": {"on_each_member's_sign": {"agree": 1, "disagree": 0, "too_close_to_tell": 1}, "on_each_pair's_order": {"agree": 1, "disagree": 0}}, "HSE06 against r²SCAN": {"on_each_member's_sign": {"agree": 2, "disagree": 0}, "on_each_pair's_order": {"agree": 1, "disagree": 0}, "mean_difference": 1.0, "mean_absolute_difference_as_percent_of_the_mean_size": 10.8, "mean_absolute_difference_in_changes_between_members_as_percent_of_their_mean_size": 10.8}, "PBEsol against r²SCAN": {"on_each_member's_sign": {"agree": 1, "disagree": 0, "too_close_to_tell": 1}, "on_each_pair's_order": {"agree": 1, "disagree": 0}, "mean_difference": 2.5, "mean_absolute_difference_as_percent_of_the_mean_size": 13.5, "mean_absolute_difference_in_changes_between_members_as_percent_of_their_mean_size": 2.7}}}]}